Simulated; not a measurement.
{"formula": "CaAg3Zn", "space_group": "I4mm", "property": "Bader charges", "method": {"name": "r²SCAN, with Bader's analysis of the density", "program": "our DFT code", "known_error": "In our tests on over 100 crystals, our DFT code's and VASP's mean charges of an element differed by 0.01 e in the median, and by about 0.3 e at most, in perchlorates, where our DFT code's match a calculation with all the electrons."}, "notes": ["Sites are numbered by element in the order of the structure's list, and are given only where an element's atoms differ by 0.05 e or more.", "A Bader charge is not an oxidation state: in a salt it's usually smaller, and in an alloy it also counts how the atoms share the space.", "Our own script averages the atoms' charges, and gives any maximum of the density on a bond between two like atoms of a non-metal or metalloid to those atoms.", "Electrons between the atoms, as in an electride, count as an atom's unless the density has a maximum there."], "values": {"mean_charges_e": {"Ca": 1.44, "Ag": -0.43, "Zn": -0.14}, "charges_of_unlike_sites_e": {"Ag1": -0.66, "Ag2": -0.32}, "mean_basin_volumes_Å3": {"Ca": 15.1, "Ag": 23.3, "Zn": 18.9}}, "structure": {"cell": {"a": 4.176, "c": 11.923}, "sites": [["Ca", "2a", 0, 0, 0], ["Ag", "2a", 0, 0, 0.3976], ["Ag", "4b", 0, 0.5, 0.2418], ["Zn", "2a", 0, 0, 0.6091]], "relaxed_in": "r²SCAN", "starting_structure": "a calculated one from the Alexandria database"}, "ground_state": {"method": "r²SCAN", "program": "our DFT code", "energy_above_hull_meV_per_atom": 65, "magnetic_order": "none"}, "run_times": {"this_property": ["Our DFT code, r²SCAN single point with Bader charges (5 atoms, 864 k-points): 18 s on 4 vCPUs (Intel Xeon)."]}}